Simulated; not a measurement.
{"material": "Li2RhAl", "structure_type": "space group F-43m", "space_group": "F-43m (216)", "method": "Plane-wave PAW DFT, on a perfect, fully ordered crystal. r²SCAN, PBEsol and RPBE each relaxed it at 0 K within its space group, and searched its primitive cell for a lower electronic or magnetic state. Each keeps its own lattice. The main method is r²SCAN, whose lattice and moments any further method takes, with no such search. Spin–orbit coupling is left out unless it's named. Each film or square line is a flawless single crystal at 295 K, with the bulk's bands, and with walls that are assumed to scatter every electron diffusely. Grain boundaries, liners, surface states and confinement are left out, so the narrowest widths only show that model's limit. It's solved in the relaxation-time approximation, in which each state takes the transport time of the nearest patch of the Fermi surface in the bulk's full Boltzmann solution for scattering by phonons. A mean is over 192 evenly spread orientations, as for long grains in series.", "lab_check": "This model passed its lab check on elemental metals' films. With diffuse faces the main method differed from 16 measured rises in resistivity of thin single-crystal films, of 6 elemental metals and nearly all from one laboratory, by 39% on average (12 too low), where our limit for passing is 50%, and gave about half of the one magnet's. It differed from 12 less certain values by a factor of 1.5 on average. An earlier study of this model missed a stricter limit on more films. Lines are unchecked. No compound has a firm check.", "conventional_cell_by_method": {"r²SCAN": {"a_A": 5.9607}, "PBEsol": {"a_A": 5.9366}, "RPBE": {"a_A": 6.0567}}, "primitive_cell_in_r²SCAN": {"vectors_A": [[0.0, 2.9803, 2.9803], [2.9803, 0.0, 2.9803], [2.9803, 2.9803, 0.0]], "fractional_sites": [["Li", 0.0, 0.0, 0.0], ["Li", 0.25, 0.25, 0.25], ["Rh", 0.5, 0.5, 0.5], ["Al", 0.75, 0.75, 0.75]]}, "largest_difference_from_a_fuller_solution_on_the_Cartesian_axes_at_5_to_20_nm_percent": {"r²SCAN": 0.3, "PBEsol": 0.3, "RPBE": 0.2, "r²SCAN with spin–orbit coupling": 0.2}, "widths_nm": [2, 3, 4, 5, 7, 10, 15, 20, 30, 50], "mean_resistivity_uohm_cm": {"r²SCAN": {"bulk": 7.36, "film": [27.1, 21.2, 18.1, 16.1, 13.7, 11.9, 10.3, 9.56, 8.78, 8.17], "line": [52.8, 37.9, 30.3, 25.7, 20.5, 16.5, 13.3, 11.7, 10.2, 8.98]}, "PBEsol": {"bulk": 7.03, "film": [26.5, 20.7, 17.6, 15.7, 13.3, 11.5, 9.99, 9.22, 8.44, 7.84], "line": [51.9, 37.2, 29.7, 25.2, 20.0, 16.0, 12.9, 11.4, 9.83, 8.64]}, "RPBE": {"bulk": 7.61, "film": [28.1, 22.0, 18.7, 16.7, 14.2, 12.3, 10.7, 9.9, 9.08, 8.45], "line": [54.6, 39.2, 31.4, 26.6, 21.2, 17.0, 13.8, 12.1, 10.5, 9.29]}, "r²SCAN with spin–orbit coupling": {"bulk": 7.53, "film": [27.5, 21.5, 18.4, 16.4, 14.0, 12.1, 10.5, 9.75, 8.96, 8.35], "line": [53.3, 38.2, 30.6, 26.0, 20.7, 16.7, 13.5, 11.9, 10.4, 9.16]}}, "least_and_most_of_the_orientations_tried_in_r²SCAN_uohm_cm": {"film": {"5 nm": [12.8, 17.9], "10 nm": [10.3, 12.8], "20 nm": [8.88, 10.0]}, "line": {"5 nm": [20.4, 29.3], "10 nm": [14.3, 18.2], "20 nm": [10.9, 12.6]}}, "by_top_face_in_r²SCAN_uohm_cm": {"(001), with the current along [110]": {"film": {"5 nm": 17.8, "10 nm": 12.8, "20 nm": 10.0}, "line": {"5 nm": 25.0, "10 nm": 16.2, "20 nm": 11.6}}, "(001), with the current at right angles to [110]": {"film": {"5 nm": 17.8, "10 nm": 12.8, "20 nm": 10.0}, "line": {"5 nm": 25.0, "10 nm": 16.2, "20 nm": 11.6}}, "(110), with the current along [1-10]": {"film": {"5 nm": 12.8, "10 nm": 10.3, "20 nm": 8.88}, "line": {"5 nm": 25.0, "10 nm": 16.2, "20 nm": 11.6}}, "(110), with the current at right angles to [1-10]": {"film": {"5 nm": 16.2, "10 nm": 12.1, "20 nm": 9.78}, "line": {"5 nm": 29.3, "10 nm": 18.2, "20 nm": 12.5}}, "(111), with the current along [10-1]": {"film": {"5 nm": 15.6, "10 nm": 11.6, "20 nm": 9.4}, "line": {"5 nm": 25.2, "10 nm": 16.3, "20 nm": 11.7}}, "(111), with the current at right angles to [10-1]": {"film": {"5 nm": 15.6, "10 nm": 11.6, "20 nm": 9.4}, "line": {"5 nm": 25.4, "10 nm": 16.2, "20 nm": 11.6}}}, "mean_resistivity_of_a_10_nm_line": {"range_across_methods_as_percent_of_their_mean": 6.0, "over_copper's_in_the_same_functional": {"r²SCAN": 2.03, "PBEsol": 2.0, "RPBE": 1.96, "r²SCAN with spin–orbit coupling": 2.05}}, "mean_resistivity_of_a_5_nm_line": {"range_across_methods_as_percent_of_their_mean": 5.5, "over_copper's_in_the_same_functional": {"r²SCAN": 1.77, "PBEsol": 1.76, "RPBE": 1.73, "r²SCAN with spin–orbit coupling": 1.79}}, "run_times": ["r²SCAN relaxation of the crystal, with a search for lower electronic states, in the DFT code (4 atoms): 18 s on 32 vCPUs (AMD EPYC).", "PBEsol relaxation of the crystal, with a search for lower electronic states, in the DFT code (4 atoms): 30 s on 32 vCPUs (Intel Xeon).", "RPBE relaxation of the crystal, with a search for lower electronic states, in the DFT code (4 atoms): 14 s on 32 vCPUs (AMD EPYC).", "r²SCAN phonons and phonon-limited resistivity, in the DFT code (4 atoms): 302 s on 32 vCPUs (Intel Xeon).", "PBEsol phonons and phonon-limited resistivity, in the DFT code (4 atoms): 288 s on 32 vCPUs (Intel Xeon).", "RPBE phonons and phonon-limited resistivity, in the DFT code (4 atoms): 333 s on 32 vCPUs (Intel Xeon).", "r²SCAN with spin–orbit coupling phonons and phonon-limited resistivity, in the DFT code (4 atoms): 1,137 s on 32 vCPUs (AMD EPYC)."]}